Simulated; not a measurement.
{"formula": "LiSr2CoN2", "space_group": "P4_2/mnm", "property": "band gap and magnetic moments under pressure", "method": {"name": "r²SCAN, from cells of slightly less and more volume with the shape and atoms relaxed, at 0 K", "program": "dft", "known_error": "In our tests of r²SCAN on nine mostly stiff crystals without moments, the gap's dE/d ln V was on average 1.0 eV from the measured one and its dE/dP 7 meV per GPa, though a soft crystal's error per GPa can be many times that, and those tests say nothing of a magnet's slopes."}, "notes": ["The remaining notes are on the crystal's structure and ground state.", "r²SCAN can choose the wrong magnetic order, or give one to a crystal that really has none."], "caution": "Some of these results are doubtful; see the notes after them.", "values": {"gap_slope_with_pressure_meV_per_GPa": -3.3, "gap_slope_with_log_volume_eV": 0.23, "least_direct_gap_slope_with_log_volume_eV": null, "log_moment_slope_with_log_volume": 0.3, "hydrostatic_bulk_modulus_GPa": 69.7}, "structure": {"cell": {"a": 5.381, "c": 7.329}, "sites": [["Li", "2a", 0, 0, 0], ["Sr", "4d", 0, 0.5, 0.25], ["Co", "2b", 0, 0, 0.5], ["N", "4f", 0.2644, 0.2644, 0]], "relaxed_in": "r²SCAN", "starting_structure": "a calculated one from the Materials Project"}, "ground_state": {"method": "r²SCAN", "program": "dft", "energy_above_hull_meV_per_atom": 0, "band_gap_eV": 0.48, "magnetic_order": "ferromagnetic"}, "notes_on_the_results": {"notes": ["With 2% less and more volume (steps of 0.02 in ln V), and the shape and atoms relaxed, in the same magnetic order, the pressure changes by +1.45 and −1.34 GPa, which is a bulk modulus of 69.7 GPa. Each 1% of volume changes a by 0.33% and c by 0.33%.", "The r²SCAN gap changes by −5 meV when squeezed and by +4 meV when stretched, so dE/d ln V is 0.23 eV and dE/dP is −3.3 meV per GPa.", "The least direct gap changes by −12 meV when squeezed and by −2 meV when stretched. Those make no single slope. The squeezed side alone gives a dE/d ln V of 0.59 eV and the stretched side −0.10, and neither counts as a result.", "The integral of the spin density's size, which is 0.42 μB per atom, changes by −0.61% when squeezed and by +0.61% when stretched, so d ln m/d ln V is 0.30. The net moment doesn't change.", "A slope of under 1 eV in the volume is within the method's error, so even its sign is unsure.", "The remaining notes are on the crystal's structure and ground state.", "Without a U, the gap in r²SCAN of a compound with moments on an open d shell can be several times too narrow."]}, "run_times": {"this_property": ["r²SCAN relaxation in a fixed cell, 5 runs (12 atoms, 245 k-points, spin-polarised): from 11 s to 17 s (both of those: 3 steps) on 16 vCPUs (AMD EPYC), summing to 63 s.", "r²SCAN single point with band energies, 3 runs (12 atoms, 245 k-points, bands at 30 k-points, spin-polarised): 11 to 12 s each on 16 vCPUs (AMD EPYC), summing to 35 s.", "Together these used 26 vCPU-minutes."]}}